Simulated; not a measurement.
{"formula": "FeI2Br", "space_group": "Imm2", "property": "relaxed structure and formation energy", "method": {"name": "r²SCAN+U+rVV10 (U = 2.5 eV on Fe)", "program": "dft", "known_error": "On oxides and halides with a U in our tests, it missed measured formation enthalpies by 0.03 eV per atom and volumes by 2% on average. Its competing phases and elements may have used any of our builds. Put on one zero, their energies agreed within 0.13 meV per atom in nine of ten, but about one magnetic run in fifty ended in another state."}, "notes": ["A learned potential took the relaxation's first steps, and DFT finished it. No distortion of lower symmetry was looked for, except any that an order of spins or orbitals brings, so the crystal may be unstable against one.", "The values with spin–orbit coupling rest on a further run, with no atom moved and the spins started along c. All the others leave it out.", "The hull is built from a list of measured and predicted phases of these elements, in the same method. Most of those were relaxed by a learned potential and then loosely by DFT, which in a few left the potential's cell as it was.", "The energies of the metals with a U, and of O₂, F₂ and Cl₂, each have a shift that is fitted to measured formation enthalpies.", "The formation energy is relative to Fe's fitted energy, solid I₂ and solid Br₂.", "Our list of phases has no other structure of this formula, so none was compared.", "A non-collinear magnetic order, of which none was calculated, may be lower.", "Its gap is called direct or indirect in the zone of the magnetic cell, which is twice as large as the crystal's primitive cell and folds its bands.", "In our tests on five chlorides and bromides, the gap in r²SCAN with a U was up to 1.5 eV too narrow.", "r²SCAN+U+rVV10 can choose the wrong magnetic order, or give one to a crystal that really has none."], "values": {"formation_energy_eV_per_atom": -0.339, "energy_above_hull_meV_per_atom": 137, "band_gap_eV": 0.91, "gap_is_direct": false, "least_direct_gap_eV": 1.15, "density_g_per_cm3": 4.73, "volume_Å3_per_atom": 34.2, "magnetic_order": "antiferromagnetic", "kind_of_order_is_decided_in_this_method": true, "net_moment_μB_per_formula_unit": 0.0, "formation_energy_with_spin_orbit_eV_per_atom": -0.332, "band_gap_with_spin_orbit_eV": 0.81, "dimensions_of_bonding": 1, "is_polar": true, "nearest_neighbours_Å": {"Fe–Br": 2.31, "Fe–I": 2.75}, "neighbours": {"Fe": "1 Br at 2.31 Å and 4 I at 2.75 Å [FeBrI₄ square pyramid]", "I": "2 Fe at 2.75 Å (88° apart)", "Br": "1 Fe at 2.31 Å"}, "shortest_distances_of_other_pairs_Å": {"Fe–Fe": 3.83}, "lowest_mixture_of_other_formulas": [{"formula": "FeBr2", "space_group": "P-3m1", "share_of_atoms": 0.375, "formation_energy_eV_per_atom": -0.838, "structure_is_from": "the Materials Project"}, {"formula": "FeI2", "space_group": "C2/m", "share_of_atoms": 0.375, "formation_energy_eV_per_atom": -0.431, "structure_is_from": "the Materials Project"}, {"formula": "I2", "share_of_atoms": 0.25}], "energy_above_that_mixture_meV_per_atom": 137}, "structure": {"cell": {"a": 3.826, "b": 11.732, "c": 6.095}, "sites": [["Fe", "2a", 0, 0, 0], ["I", "4d", 0, 0.3416, 0.3919], ["Br", "2a", 0, 0, 0.3795]], "relaxed_in": "r²SCAN+U+rVV10 (U = 2.5 eV on Fe)", "before_relaxation": {"source": "a calculated one from the Alexandria database", "space_group": "Imm2", "cell": {"a": 3.743, "b": 12.574, "c": 6.889}, "sites": [["Fe", "2a", 0, 0, 0], ["I", "4d", 0, 0.352, 0.3955], ["Br", "2a", 0, 0, 0.3344]]}}, "notes_on_the_results": {"notes": ["Through its 4 I and 1 Br, Fe shares edges with 2 Fe.", "The strongest bonds, judged by their lengths, form chains, and the shortest contact between those is Fe–Br at 3.78 Å.", "Occupations of the d shells' natural orbitals, out of 1 for each spin, with U = 2.5 eV on Fe: Fe, majority 1.00 × 5 and minority 0.50, 0.26, 0.17, 0.16, 0.03."]}, "run_times": {"relaxation_and_ground_state": ["The learned potential PET-OMat, first guess at the structure, which DFT may not use (4 atoms): 6 s on 4 vCPUs (AMD EPYC).", "r²SCAN+U+rVV10 single point, 13 runs: from 7 s (4 atoms, 96 k-points, light settings) to 31 s (4 atoms, 360 k-points, spin-polarised) on 4 vCPUs (Intel Xeon), summing to 3.5 min.", "r²SCAN+U+rVV10 relaxation, 3 runs (spin-polarised): from 4 s (4 atoms, 300 k-points, 2 steps) to 28 s (8 atoms, 150 k-points, 6 steps) on 16 vCPUs, summing to 39 s.", "r²SCAN+U+rVV10 relaxation (4 atoms, 128 k-points, spin-polarised, 2 steps): 23 s on 4 vCPUs (Intel Xeon).", "r²SCAN+U+rVV10 single point with band energies, 2 runs (8 atoms, 150 k-points, spin-polarised): 19 s (bands at 8 k-points) and 46 s (bands at 110 k-points) on 16 vCPUs (Intel Xeon).", "r²SCAN+U+rVV10 single point with band energies (8 atoms, 60 k-points, bands at 11 k-points, spin-polarised): 48 s on 4 vCPUs (Intel Xeon).", "r²SCAN+U+rVV10+SOC single point with band energies (8 atoms, 60 k-points, bands at 11 k-points): 8 s on 16 vCPUs (AMD EPYC).", "Together these used 49 vCPU-minutes."]}}